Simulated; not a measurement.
{"formula": "LiCaLaS3", "space_group": "Pnma", "property": "band gap", "method": {"name": "HSE06, without phonons or spin–orbit coupling, but for the values that name the coupling", "program": "dft", "known_error": "In our tests on 150 semiconductors to which it gave 1 to 4 eV, HSE06 missed the measured gap by 0.3 eV on average, and was up to about 1 eV too narrow in ionic ones."}, "structure": {"cell": {"a": 11.211, "b": 4.083, "c": 11.458}, "sites": [["Li", "4c", 0.2503, 0.25, 0.2116], ["Ca", "4c", 0.3314, 0.25, 0.4874], ["La", "4c", 0.4884, 0.25, 0.82], ["S", "4c", 0.0556, 0.25, 0.1351], ["S", "4c", 0.2205, 0.25, 0.8133], ["S", "4c", 0.3826, 0.25, 0.0574]], "relaxed_in": "r²SCAN", "starting_structure": "a calculated one from the Open Quantum Materials Database"}, "values": {"band_gap_eV": 2.76, "gap_type": "direct", "valence_top_at": "Γ", "conduction_bottom_at": "Γ", "least_direct_gap_eV": 2.76, "band_gap_with_spin_orbit_eV": 2.75}, "ground_state": {"method": "r²SCAN", "program": "dft", "energy_above_hull_meV_per_atom": 49, "band_gap_eV": 2.25, "magnetic_order": "none"}, "notes_on_the_results": {"notes": ["The gap with spin–orbit coupling is HSE06's, less the 0.01 eV that the coupling takes from the gap in r²SCAN on this structure."]}, "run_times": {"this_property": ["HSE06 single point with band energies (24 atoms, 24 k-points, bands at 3 k-points): 36 s on 32 vCPUs (Intel Xeon).", "r²SCAN+SOC single point with band energies (24 atoms, 20 k-points, with a search for the band edges over many further k-points): 28 s on 16 vCPUs (Intel Xeon).", "Together these used 27 vCPU-minutes.", "Of these, the runs added for a study of the band edges with spin–orbit coupling (methods run: r²SCAN+SOC) used 7.5 vCPU-minutes.", "A calculation may also rest on runs that weren't added for it."]}}